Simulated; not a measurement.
{"formula": "Ba2RhZrO6", "space_group": "Fm-3m", "property": "plasma frequency and Fermi velocity", "method": {"name": "r²SCAN", "program": "The DFT code and BoltzTraP2 26.3.1", "known_error": "In our tests on 28 metals, its plasma frequencies missed the measured ones by 13% in the median and were mostly too high, most of all in the magnets Fe and FeSn, at 1.7 and 2.6 times the measured."}, "notes": ["BoltzTraP2 interpolated the bands from 145 irreducible k-points. The sums over the Fermi surface are at 300 K, without spin–orbit coupling. The plasma frequency is Drude's, unscreened. All electrons are taken to have one mean free path λ, which isn't calculated. Correlations that make electrons heavier are left out.", "These are the figures of the magnetic order that is given, and can change much with that order.", "The remaining notes are on the crystal's structure and ground state.", "Without a U, r²SCAN can turn an insulating oxide or halide with moments into a metal.", "r²SCAN can give a metal moments that are too large, or that the real one lacks, and can choose the wrong order."], "caution": "The crystal's structure or ground state is in some doubt; see the notes after the results.", "values": {"plasma_frequency_eV": 1.78, "rms_fermi_velocity_1e5_m_per_s": 2.04, "resistivity_times_mean_free_path_1e-16_ohm_m2": 33.1, "spin_polarisation_of_current_percent": -100}, "structure": {"cell": {"a": 8.185}, "sites": [["Ba", "8c", 0.25, 0.25, 0.25], ["Rh", "4a", 0, 0, 0], ["Zr", "4b", 0.5, 0.5, 0.5], ["O", "24e", 0.2452, 0, 0]], "relaxed_in": "r²SCAN", "starting_structure": "a calculated one from the Alexandria database"}, "ground_state": {"method": "r²SCAN", "program": "dft", "energy_above_hull_meV_per_atom": 16, "magnetic_order": "ferromagnetic"}, "notes_on_the_results": {"notes": ["The mean plasma frequency is 0.00 eV for the majority spin and 1.78 eV for the minority spin, which add in squares. In these sums the two spins have 0.00 and 0.40 states per eV and atom. With one relaxation time, the current's spin polarisation is 100%, in favour of the minority spin.", "The remaining notes are on the crystal's structure and ground state.", "The Rh ions lie on a symmetry axis and, by a rough count from the net moment, may have their d level partly filled. Uniform strains that split it led to no clearly lower state, but no run started from a Jahn–Teller distortion that alternates from ion to ion. So r²SCAN could have missed a gap that needs such a distortion, or an order of the orbitals or charges.", "The ground state leaves out spin–orbit coupling, which is strong on Rh, and can change or remove the moments, and with them the order and any gap."]}, "run_times": {"this_property": ["r²SCAN single point with band energies, 5 runs (10 atoms, 1,024 k-points, spin-polarised): from 10 s (bands at 29 k-points) to 23 s (bands at 320 k-points) on 16 vCPUs (AMD EPYC), summing to 77 s.", "BoltzTraP2, band interpolation and Boltzmann transport, 3 runs (10 atoms, 5 bands): from 4 s (29 irreducible k-points) to 5 s (145 irreducible k-points) on 4 vCPUs (AMD EPYC), summing to 13 s.", "Together these used 21 vCPU-minutes."]}}